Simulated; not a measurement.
{"formula": "AlPoBr", "space_group": "P2_1/c", "property": "effective masses", "method": {"name": "r²SCAN+rVV10 without spin–orbit coupling or phonons, as the bare bands' conductivity masses, averaged over each edge's carriers at 300 K", "program": "The DFT code and BoltzTraP2 26.3.1", "known_error": "Our tests don't cover masses that fail their checks, or that are from a gap under 0.1 eV."}, "notes": ["Carrier masses, by BoltzTraP2 on the DFT code's bands in r²SCAN+rVV10 without spin–orbit coupling, whose gap is 2.74 eV. They are averaged over the carriers in all of a band edge's valleys at 300 K, with one relaxation time. The figures in these notes are only a guide, and aren't given as values.", "The remaining notes are on the crystal's structure and ground state.", "Rough estimates, from structures that learned potentials relaxed, put some other structures of this formula higher, and DFT didn't calculate them.", "Nearly all the compounds of Po from which the hull is built are copies of like elements' compounds, so a missing competing phase is likelier than usual.", "Without spin–orbit coupling, the gap in r²SCAN+rVV10 of a compound of Pb, Bi or Po can be far wider than the real one, as it is in PbTe and Bi₂Te₃.", "With spin–orbit coupling a gap in r²SCAN+rVV10 is usually too narrow, so it needn't be nearer the real one than the gap without."], "caution": "Some of these results are doubtful; see the notes after them.", "values": {"electron_mass_mₑ": null, "hole_mass_mₑ": null}, "structure": {"cell": {"a": 7.622, "b": 7.354, "c": 8.114, "beta": 117.25}, "sites": [["Al", "4e", 0.0502, 0.1973, 0.4092], ["Po", "4e", 0.1928, 0.6492, 0.9258], ["Br", "4e", 0.328, 0.1337, 0.0868]], "relaxed_in": "r²SCAN+rVV10", "starting_structure": "a guess, made by putting other elements into another crystal's structure, with its cell estimated from like compounds, by learned potentials and a fit to DFT's volumes"}, "ground_state": {"method": "r²SCAN+rVV10", "program": "dft", "energy_above_hull_meV_per_atom": 0, "magnetic_order": "none"}, "notes_on_the_results": {"notes": ["Electrons, whose edge lies at Γ: 0.51 mₑ along b, 0.58 at 7° from [101] and 1.63 at 11° from [10−1], with a harmonic mean of 0.70. Within the layers the mass runs from 0.51 mₑ along b to 0.92 along c, with a harmonic mean of 0.66. Their density-of-states mass, with all bands and valleys, is 1.05 mₑ. At the edge's own wavevector, the next band lies 0.07 eV higher. Among the states within 0.1 eV of the edge, that vertical distance falls to about 0.01 eV.", "Holes, whose edge lies at Γ: 0.31 mₑ at 7° from [10−1], 1.68 at 11° from [101] and 1.75 along b, with a harmonic mean of 0.68. Within the layers the mass runs from 0.35 mₑ along c to 1.75 along b, with a harmonic mean of 0.59. Their density-of-states mass, with all bands and valleys, is 0.87 mₑ. At the edge's own wavevector, the next band lies 0.28 eV lower. Among the states within 0.1 eV of the edge, that vertical distance falls to about 0.15 eV.", "The interpolation failed our checks on a uniform k-mesh of 120 points, so these masses are from one of 960, with any finer points near the band edges.", "These masses aren't settled, since they fail our usual checks: an interpolated band edge lies 15 meV from the calculated one."]}, "run_times": {"this_property": ["r²SCAN+rVV10 single point with band energies, 29 runs (12 atoms, 3×3×3 k-mesh): from 8 s (bands at 40 k-points) to 3.6 min (bands at 1,248 k-points) on 16 vCPUs, summing to 33 min.", "r²SCAN+rVV10 single point with band energies, 3 runs (12 atoms, 3×3×3 k-mesh, bands at 1 k-point): 19 to 34 s each on 4 vCPUs (Intel Xeon), summing to 76 s.", "BoltzTraP2, band interpolation and Boltzmann transport (12 atoms, 7 bands, 801 irreducible k-points): 20 s on 4 vCPUs (AMD EPYC).", "BoltzTraP2, band interpolation and Boltzmann transport, 2 runs (12 atoms, 7 bands): 1.7 min (2,254 irreducible k-points) and 10 min (4,525 irreducible k-points) on 32 vCPUs (AMD EPYC).", "Together these used 15 vCPU-hours."]}}